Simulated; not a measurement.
{"molecule": "TeH(tBu)", "what": "The cross section and rate for the ionisation of (tert-butyl)hydridotellurium by electrons, with its polarisability, in the gas", "formula": "C4H10Te", "ligands": {"tBu": "tert-butyl"}, "about": "Each species is calculated as one molecule in vacuum, in its lowest form found. Molecules are chosen to fill series, and some have never been made.", "series": ["The ions of MH(tBu), in the gas", "The ions of Te(tBu)X, in the gas", "The ions of TeHX, in the gas", "The ions of TeH₂₋ₙ(tBu)ₙ, in the gas"], "method": {"structure": "The lowest form found of the neutral, a singlet, from starts that the learned potential OrbMol-v2 proposed. It was relaxed in ωB97X-D3(BJ), in PySCF.", "cross_section": "The binary-encounter-Bethe (BEB) model of Kim and Rudd (Phys. Rev. A 50, 3954), a formula with no fitted constant, on the binding and kinetic energies of Hartree–Fock orbitals from PySCF 2.15.1. Those are in def2-TZVP. The level with the largest share (94%) of the orbital that ωB97X-D3(BJ)'s ion lacks is moved to ωB97M-V's vertical ionisation energy, as is any that lies above that, and the others keep Hartree–Fock's energies, which are often too deep. The rates depend strongly on those levels, so they're rougher than the peak. It's the total over all the ions that a collision gives, but leaves out excitation followed by autoionisation. Orbitals of like energies are listed together. Atoms beyond Ne have that basis uncontracted, and SBKJC core potentials, after Huo and Kim (Chem. Phys. Lett. 319, 576). Ionisation from those cores is left out.", "on_G₀W₀'s_levels": "The same sum, on ωB97X-D3(BJ)'s orbitals in that basis, with their binding energies from PySCF's G₀W₀ (density-fitted, by analytic continuation), and with no level moved. Each estimates a band of the photoelectron spectrum, without spin–orbit coupling, though beyond about 20 eV a real band often breaks up into satellites. Levels that DFT puts deeper than 40 eV only keep DFT's energies, and are marked so. A level's make-up is Löwdin's, in the free atoms' orbitals.", "dipole_and_polarisability": "ωB97M-V without its VV10 term, in PySCF, with all electrons in x2c-TZVPPall and diffuse functions. The polarisability is the electronic part alone, from the dipole in small static fields."}, "checks_against_measurements": ["On 13 measured peak cross sections of main-group molecules (etchants, CO2 and halides of Si, Ga, Ge and Sn), BEB on Hartree–Fock's levels is off by a mean of 1.54 Å² (20.6%), and it misses the limits that were set beforehand (20% in values, 50% in their differences, and 85% of those with the right sign). Its mean signed error is -9.8%, and its largest is 3.71 Å². Its differences between related molecules are 38% off, and 10 of the 11 that are clearly not zero have the right sign. On those 13, BEB on G₀W₀'s levels is off by 22.7%, and misses the limits too. On 7 more (alcohols, oxides of nitrogen and C2H2), which are too few to judge, the two are off by 12.5% and 20.6%, or 16.1% and 19.5% with a rough value for SiMe4.", "The rates, and the cross sections away from the peak, aren't checked.", "On 240 measured photoelectron bands up to 20 eV, of 50 small closed-shell molecules with no metal (matched in order), G₀W₀ is off by a mean of 0.24 eV (1.6%) and at most 1.0 eV, which passes the limit of 3% that was set beforehand. On 58 measured first bands of closed shells, many with heavy atoms, G₀W₀ is off by a mean of 0.15 eV (1.3%) and at most 0.5 eV, which passes the limit of 3% that was set beforehand. Radicals' aren't checked.", "On 16 measured polarisabilities (of hydrides, halides, three metallocenes and OsO4), ωB97M-V is off by a mean of 0.31 Å³ (3.6%), which passes the limit of 6% that was set beforehand, as do its trends. It had no case like this one, so this counts as unchecked."], "vertical_ionisation_energy_eV": {"ωB97M-V": 8.04, "PBE0-D3(BJ)": 7.97, "r²SCAN-D4": 7.94, "B2GP-PLYP-D3(BJ)": 7.99, "CCSD(T)": 8.09}, "Hartree–Fock_orbitals_[binding_eV,kinetic_eV,electrons]": [[8.0, 12.4, 2, "moved to the ionisation energy"], [10.2, 22.2, 2], [12.3, 17.8, 2], [13.1, 33.6, 4], [14.2, 28.4, 2], [14.9, 26.4, 4], [16.5, 25.7, 4], [16.7, 22.6, 2], [19.8, 30.3, 2], [22.5, 16.1, 2], [25.6, 34.8, 4], [29.9, 33.7, 2], [305.8, 435.9, 8]], "BEB_cross_section_Å²": {"10 eV": 0.732, "12 eV": 1.68, "15 eV": 3.47, "20 eV": 7.1, "30 eV": 12.1, "50 eV": 15.8, "70 eV": 16.2, "100 eV": 15.4, "200 eV": 11.7, "500 eV": 6.69, "1000 eV": 4.0}, "its_peak": {"eV": 66, "Å²": 16.2}, "BEB_rate_coefficient_for_Maxwellian_electrons_m³_per_s": {"kT = 2 eV": {"value": 9e-16, "with_the_methods'_highest_and_lowest_ionisation_energies": [8.8e-16, 9.5e-16]}, "kT = 3 eV": {"value": 5.4e-15, "with_the_methods'_highest_and_lowest_ionisation_energies": [5.3e-15, 5.6e-15]}, "kT = 5 eV": {"value": 2.8e-14, "with_the_methods'_highest_and_lowest_ionisation_energies": [2.8e-14, 2.9e-14]}, "kT = 10 eV": {"value": 1.3e-13, "with_the_methods'_highest_and_lowest_ionisation_energies": [1.3e-13, 1.3e-13]}}, "on_G₀W₀'s_levels": {"G₀W₀_levels_[binding_eV,kinetic_eV,electrons,make-up]": [[8.0, 12.9, 2, "97% Te 5p"], [9.9, 23.5, 2, "46% Te 5p, 35% C 2p"], [11.7, 19.4, 2, "37% Te 5p, 36% H 1s"], [12.2, 33.6, 4, "70% C 2p, 26% H 1s"], [13.4, 29.1, 2, "57% C 2p, 41% H 1s"], [14.0, 26.6, 4, "60% C 2p, 36% H 1s"], [15.4, 26.4, 4, "68% C 2p, 26% H 1s"], [15.6, 22.7, 2, "56% C 2p, 29% H 1s"], [17.8, 33.1, 2, "35% C 2p, 28% H 1s"], [19.9, 14.6, 2, "56% Te 5s, 20% C 2p"], [22.6, 35.6, 4, "48% C 2s, 33% H 1s"], [25.7, 34.0, 2, "64% C 2s"], [279.8, 435.5, 8, "99% C 1s", "DFT's"]], "BEB_cross_section_Å²": {"8 eV": 0.015, "10 eV": 0.779, "12 eV": 1.8, "15 eV": 4.01, "20 eV": 8.17, "30 eV": 13.7, "50 eV": 17.5, "70 eV": 17.9, "100 eV": 16.9, "200 eV": 12.8, "500 eV": 7.24, "1000 eV": 4.33}, "its_peak": {"eV": 64, "Å²": 17.9}, "BEB_rate_coefficient_for_Maxwellian_electrons_m³_per_s": {"kT = 2 eV": 1e-15, "kT = 3 eV": 6.1e-15, "kT = 5 eV": 3.2e-14, "kT = 10 eV": 1.4e-13}, "agreement": "Its first level, at 7.96 eV, is 1% below ωB97M-V's vertical ionisation energy without its spin–orbit shift. Its peak is 10% above that on Hartree–Fock's levels, and its rate at kT = 3 eV is 13% above theirs."}, "in_ωB97M-V": {"dipole_moment_D": 1.49, "mean_polarisability_Å³": 14.0}, "atoms_in_ωB97X-D3(BJ)_Å": "Te 0.000 0.000 0.000; H -0.906 0.692 1.199; C 0.310 2.925 -0.749; C -0.269 1.650 -1.364; C -1.756 1.824 -1.674; C 0.503 1.263 -2.629; H 1.379 2.810 -0.517; H 0.198 3.765 -1.459; H -0.213 3.197 0.180; H -2.186 0.911 -2.112; H -2.330 2.070 -0.767; H -1.893 2.651 -2.395; H 0.411 2.066 -3.380; H 1.576 1.119 -2.421; H 0.109 0.337 -3.077", "run_times": ["ωB97X-D3(BJ) relaxations of a neutral species, with its vibrations, and its single points in four functionals and with spin–orbit coupling, and its ions at that structure, its Hartree–Fock orbitals and its dipole in small fields, in PySCF (15 atoms): 317 s on 8 vCPUs (Intel Xeon).", "ωB97X-D3(BJ) single points of a neutral and its cation, with the neutral's Hartree–Fock orbitals and G0W0 levels, in PySCF (15 atoms): 46 s on 4 vCPUs (Intel Xeon)."]}